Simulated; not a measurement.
{"series": "O on P in InAlP₂", "what_changes": "the dopant's concentration, and with it the shape of its ordered array", "about": "These values are gathered from the members' own records, and the series may have further members that aren't given here. A pair of members is compared in the methods that have both. The methods disagree on it if two put it in opposite orders, each by more than any stated margin, and it's otherwise too close to tell if one is within that margin. Signs are counted likewise. A percentage is null where the mean size is within the margin. Agreement between methods doesn't show that they're right.", "quantities": [{"quantity": "free electrons for each dopant, with holes negative", "methods_and_checks": ["Plane-wave PAW calculations in VASP 6.6.1 (our patched build) of ordered supercells with the undoped lattice, on r²SCAN's structures (with rVV10 in a layered host), with no spin–orbit coupling. Our own script unfolds their bands onto the host's."], "members": [{"member": "1.56% of the P sites (3.4×10²⁰ cm⁻³)", "note": "In r²SCAN, TASK and LAK it has a moment. In TASK a band edge isn't well defined. In r²SCAN and LAK other states lie between the host's edges, so the cell's own gap is narrower. In TASK the conduction edge is another state than in the other methods.", "r²SCAN": 0.0, "TASK": 0.0, "LAK": 0.0}, {"member": "3.12% of the P sites (6.8×10²⁰ cm⁻³)", "note": "In r²SCAN, TASK and LAK it has a moment. In r²SCAN, TASK and LAK other states lie between the host's edges, so the cell's own gap is narrower. In TASK the conduction edge is another state than in the other methods.", "r²SCAN": 0.0, "TASK": 0.0, "LAK": 0.0}, {"member": "6.25% of the P sites (1.4×10²¹ cm⁻³)", "note": "In HSE06, r²SCAN, TASK and LAK it has a moment. In HSE06, r²SCAN, TASK and LAK other states lie between the host's edges, so the cell's own gap is narrower. In TASK the conduction edge is another state than in the other methods.", "HSE06": 0.0, "r²SCAN": 0.0, "TASK": 0.0, "LAK": 0.0}], "agreement": {"margin": 0.15, "all methods": {"on_each_member's_sign": {"agree": 0, "disagree": 0, "too_close_to_tell": 3}, "on_each_pair's_order": {"agree": 0, "disagree": 0, "too_close_to_tell": 3}}, "TASK against r²SCAN": {"on_each_member's_sign": {"agree": 0, "disagree": 0, "too_close_to_tell": 3}, "on_each_pair's_order": {"agree": 0, "disagree": 0, "too_close_to_tell": 3}, "mean_difference": 0.0, "mean_absolute_difference_as_percent_of_the_mean_size": null, "mean_absolute_difference_in_changes_between_members_as_percent_of_their_mean_size": null}, "LAK against r²SCAN": {"on_each_member's_sign": {"agree": 0, "disagree": 0, "too_close_to_tell": 3}, "on_each_pair's_order": {"agree": 0, "disagree": 0, "too_close_to_tell": 3}, "mean_difference": 0.0, "mean_absolute_difference_as_percent_of_the_mean_size": null, "mean_absolute_difference_in_changes_between_members_as_percent_of_their_mean_size": null}}}, {"quantity": "the gap between the cell's own filled and empty bands, at the undoped lattice, in eV", "methods_and_checks": ["Plane-wave PAW calculations in VASP 6.6.1 (our patched build) of ordered supercells with the undoped lattice, on r²SCAN's structures (with rVV10 in a layered host), with no spin–orbit coupling. Our own script unfolds their bands onto the host's. It's over the k-points that were run, and counts the dopant's own bands. It's negative where they overlap, and isn't given where the carriers are clearly free or a band is partly filled. "], "members": [{"member": "1.56% of the P sites (3.4×10²⁰ cm⁻³)", "note": "In r²SCAN, TASK and LAK it has a moment. In TASK a band edge isn't well defined. In r²SCAN and LAK other states lie between the host's edges, so the cell's own gap is narrower. In TASK the conduction edge is another state than in the other methods.", "r²SCAN": 0.332, "TASK": 0.938, "LAK": 0.611}, {"member": "3.12% of the P sites (6.8×10²⁰ cm⁻³)", "note": "In r²SCAN, TASK and LAK it has a moment. In r²SCAN, TASK and LAK other states lie between the host's edges, so the cell's own gap is narrower. In TASK the conduction edge is another state than in the other methods.", "r²SCAN": 0.417, "TASK": 0.967, "LAK": 0.685}, {"member": "6.25% of the P sites (1.4×10²¹ cm⁻³)", "note": "In HSE06, r²SCAN, TASK and LAK it has a moment. In HSE06, r²SCAN, TASK and LAK other states lie between the host's edges, so the cell's own gap is narrower. In TASK the conduction edge is another state than in the other methods.", "HSE06": 0.437, "r²SCAN": 0.149, "TASK": 0.82, "LAK": 0.452}], "agreement": {"margin": 0.01, "all methods": {"on_each_member's_sign": {"agree": 3, "disagree": 0}, "on_each_pair's_order": {"agree": 3, "disagree": 0}}, "TASK against r²SCAN": {"on_each_member's_sign": {"agree": 3, "disagree": 0}, "on_each_pair's_order": {"agree": 3, "disagree": 0}, "mean_difference": 0.609, "mean_absolute_difference_as_percent_of_the_mean_size": 203.5, "mean_absolute_difference_in_changes_between_members_as_percent_of_their_mean_size": 45.1}, "LAK against r²SCAN": {"on_each_member's_sign": {"agree": 3, "disagree": 0}, "on_each_pair's_order": {"agree": 3, "disagree": 0}, "mean_difference": 0.283, "mean_absolute_difference_as_percent_of_the_mean_size": 94.7, "mean_absolute_difference_in_changes_between_members_as_percent_of_their_mean_size": 13.1}}}, {"quantity": "the change in the gap between the host's band edges, at the undoped lattice, in eV", "methods_and_checks": ["Plane-wave PAW calculations in VASP 6.6.1 (our patched build) of ordered supercells with the undoped lattice, on r²SCAN's structures (with rVV10 in a layered host), with no spin–orbit coupling. Our own script unfolds their bands onto the host's. None of these functionals has the carriers' dynamical screening, which narrows a real doped crystal's gap, and only the hybrid has part of their exchange. The gap's narrowing by carriers missed our check: for Si in β-Ga₂O₃ and Zn in GaAs, HSE06 gave only about 12% of that inferred from measurements, and the meta-GGAs about 5%. For 11 isovalent dopants in tetrahedral hosts and In₂O₃, HSE06's change of gap, with the lattice free, always had the measured sign, and a median error of 0.02 eV, or 18% (15 to 34% in the meta-GGAs). It missed our check on the differences between one host's dopants. The array's shape matters. For 147 dopants in two shapes of cell, scaled to one concentration, r²SCAN's change of gap differed by a median of 0.012 eV (28% of it), and for one in ten by over 0.04 eV, or more than its own size. The edges are the host's own, at Γ and at M, and each is the mean of any states that the dopant splits, at one k-point of the cell. Its own states, a split-off one or another valley may lie further into the gap."], "members": [{"member": "1.56% of the P sites (3.4×10²⁰ cm⁻³)", "note": "In r²SCAN, TASK and LAK it has a moment. In TASK a band edge isn't well defined. In r²SCAN and LAK other states lie between the host's edges, so the cell's own gap is narrower. In TASK the conduction edge is another state than in the other methods.", "r²SCAN": 0.06, "LAK": 0.059}, {"member": "3.12% of the P sites (6.8×10²⁰ cm⁻³)", "note": "In r²SCAN, TASK and LAK it has a moment. In r²SCAN, TASK and LAK other states lie between the host's edges, so the cell's own gap is narrower. In TASK the conduction edge is another state than in the other methods.", "r²SCAN": 0.132, "TASK": -0.105, "LAK": 0.129}, {"member": "6.25% of the P sites (1.4×10²¹ cm⁻³)", "note": "In HSE06, r²SCAN, TASK and LAK it has a moment. In HSE06, r²SCAN, TASK and LAK other states lie between the host's edges, so the cell's own gap is narrower. In TASK the conduction edge is another state than in the other methods.", "HSE06": 0.249, "r²SCAN": 0.254, "TASK": -0.029, "LAK": 0.242}], "agreement": {"margin": 0.01, "all methods": {"on_each_member's_sign": {"agree": 1, "disagree": 2}, "on_each_pair's_order": {"agree": 3, "disagree": 0}}, "LAK against r²SCAN": {"on_each_member's_sign": {"agree": 3, "disagree": 0}, "on_each_pair's_order": {"agree": 3, "disagree": 0}, "mean_difference": -0.00533, "mean_absolute_difference_as_percent_of_the_mean_size": 3.6, "mean_absolute_difference_in_changes_between_members_as_percent_of_their_mean_size": 5.7}, "TASK against r²SCAN": {"on_each_member's_sign": {"agree": 0, "disagree": 2}, "on_each_pair's_order": {"agree": 1, "disagree": 0}, "mean_difference": -0.26, "mean_absolute_difference_as_percent_of_the_mean_size": 134.7, "mean_absolute_difference_in_changes_between_members_as_percent_of_their_mean_size": 37.7}}}, {"quantity": "the change in the gap once the lattice is free, in eV", "methods_and_checks": ["Plane-wave PAW calculations in VASP 6.6.1 (our patched build) of ordered supercells with the undoped lattice, on r²SCAN's structures (with rVV10 in a layered host), with no spin–orbit coupling. Our own script unfolds their bands onto the host's. None of these functionals has the carriers' dynamical screening, which narrows a real doped crystal's gap, and only the hybrid has part of their exchange. The gap's narrowing by carriers missed our check: for Si in β-Ga₂O₃ and Zn in GaAs, HSE06 gave only about 12% of that inferred from measurements, and the meta-GGAs about 5%. For 11 isovalent dopants in tetrahedral hosts and In₂O₃, HSE06's change of gap, with the lattice free, always had the measured sign, and a median error of 0.02 eV, or 18% (15 to 34% in the meta-GGAs). It missed our check on the differences between one host's dopants. The array's shape matters. For 147 dopants in two shapes of cell, scaled to one concentration, r²SCAN's change of gap differed by a median of 0.012 eV (28% of it), and for one in ten by over 0.04 eV, or more than its own size. The edges are the host's own, at Γ and at M, and each is the mean of any states that the dopant splits, at one k-point of the cell. Its own states, a split-off one or another valley may lie further into the gap. To that is added the undoped host's change of gap, in r²SCAN, under the strain that would free the doped cell."], "members": [{"member": "1.56% of the P sites (3.4×10²⁰ cm⁻³)", "note": "In r²SCAN, TASK and LAK it has a moment. In TASK a band edge isn't well defined. In r²SCAN and LAK other states lie between the host's edges, so the cell's own gap is narrower. In TASK the conduction edge is another state than in the other methods.", "r²SCAN": 0.029, "LAK": 0.028}, {"member": "3.12% of the P sites (6.8×10²⁰ cm⁻³)", "note": "In r²SCAN, TASK and LAK it has a moment. In r²SCAN, TASK and LAK other states lie between the host's edges, so the cell's own gap is narrower. In TASK the conduction edge is another state than in the other methods.", "r²SCAN": 0.072, "LAK": 0.07}, {"member": "6.25% of the P sites (1.4×10²¹ cm⁻³)", "note": "In HSE06, r²SCAN, TASK and LAK it has a moment. In HSE06, r²SCAN, TASK and LAK other states lie between the host's edges, so the cell's own gap is narrower. In TASK the conduction edge is another state than in the other methods.", "HSE06": 0.119, "r²SCAN": 0.124, "LAK": 0.112}], "agreement": {"margin": 0.01, "all methods": {"on_each_member's_sign": {"agree": 3, "disagree": 0}, "on_each_pair's_order": {"agree": 3, "disagree": 0}}, "LAK against r²SCAN": {"on_each_member's_sign": {"agree": 3, "disagree": 0}, "on_each_pair's_order": {"agree": 3, "disagree": 0}, "mean_difference": -0.005, "mean_absolute_difference_as_percent_of_the_mean_size": 6.7, "mean_absolute_difference_in_changes_between_members_as_percent_of_their_mean_size": 11.6}}}, {"quantity": "the lattice's mean linear strain over the dopants' density, in Å³", "methods_and_checks": ["r²SCAN in VASP 6.6.1 (our patched build): the stress of an ordered supercell, relaxed at the undoped lattice, over the host's stiffness. Against measured lattices, for 17 dopants in Si, Ge, diamond, GaAs, GaSb and two oxides, the median error in the strain over the dopants' density was 0.25 Å³, or 9%, with every sign right, which passed our check. In those oxides, Nb's in SrTiO₃ was 1% too large, and Sn's in In₂O₃ 37% too small. It has no layered host."], "members": [{"member": "1.56% of the P sites (3.4×10²⁰ cm⁻³)", "note": "In r²SCAN, TASK and LAK it has a moment. In TASK a band edge isn't well defined. In r²SCAN and LAK other states lie between the host's edges, so the cell's own gap is narrower. In TASK the conduction edge is another state than in the other methods.", "r²SCAN": -5.13}, {"member": "3.12% of the P sites (6.8×10²⁰ cm⁻³)", "note": "In r²SCAN, TASK and LAK it has a moment. In r²SCAN, TASK and LAK other states lie between the host's edges, so the cell's own gap is narrower. In TASK the conduction edge is another state than in the other methods.", "r²SCAN": -5.1}, {"member": "6.25% of the P sites (1.4×10²¹ cm⁻³)", "note": "In HSE06, r²SCAN, TASK and LAK it has a moment. In HSE06, r²SCAN, TASK and LAK other states lie between the host's edges, so the cell's own gap is narrower. In TASK the conduction edge is another state than in the other methods.", "r²SCAN": -5.05}]}]}